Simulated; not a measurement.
{"material": "amorphous SiO₂/largely crystalline HfO₂ with an oxide layer of 50% Lu and 50% Sr", "family": "dipole layers between amorphous silica and largely crystalline hafnia", "design": {"dopant": "Sr", "codopant": "Lu", "share": 50}, "added_cations_1e14_per_cm2": {"Lu": 3.63, "Sr": 3.63}, "method": "Learned potentials made this structure. NEP89 quenched the two films, and PET-MAD relaxed them, and then, with every mass set to 25 u, melted the middle of the stack at 5000 K, held it at 3200 K for 4.5 ps, cooled it to 1400 K in 9 ps and then to 100 K, and relaxed it. r²SCAN at 500 eV (PAW, Γ point, dipole correction) then relaxed it for up to 12 steps, towards 0.12 eV/Å. Atoms tagged 0 stayed where the potentials put them, and those tagged 2 moved as one body. The undoped stacks' and crystalline oxides' values were calculated beforehand in the DFT code, with the same PAW files. A threshold shift is the vacuum step of a blank, which is the same stack with a layer of HfO₂, less this stack's.", "check_against_measurements": "This method missed its check: for six elements, differences between mean shifts were 0.32 V off, where 0.25 was allowed and predicting no change gives 0.44. That supports a large change's direction, and not its size. The other quantities are unchecked. No measured shift was compared for Lu. Measured with Sr alone, in other stacks: the most negative of five caps of unknown dose (Kirsch et al., Applied Physics Letters, 2008), whose shifts were 0.25 to 0.6 V in size (Sivasubramani et al., VLSI Symposium 2007).", "limits": "There is no silicon channel, gate metal or fixed charge, and the layer was put at the interface by hand. The potentials have no explicit long-range electrostatics. PET-MAD's energies favour large dipoles more than r²SCAN's do, so it probably exaggerates differences between layers. The slab's free faces can set its gap. The melt's height is fixed by an assumed volume for each oxide, which the added thickness mostly repeats.", "note": "This is one small glass. Its step scatters from glass to glass by 0.6 to 1.2 V, depending on the layer, so only the mean of many is a prediction. A state's shares are as the DFT code divides it among the atoms, and another division would give other shares.", "zero_of_the_shifts": "The blank only adds HfO₂ to HfO₂, which should shift nothing, yet its vacuum step lies 0.26 ± 0.05 V from that of the stack with no layer, for an unknown cause. So the zero of these shifts is unsure by about that much, and those from the blank were mostly more negative than the measured ones.", "threshold_shift_of_all_cells_V": {"mean": -0.801, "standard_error": 0.08, "cells": 128, "mean_from_the_stack_with_no_layer": -0.537}, "r2SCAN": {"vacuum_step_hafnia_less_silica_eV": 1.361, "slab_gap_eV": 3.852, "highest_filled_state_shares": {"Si": 0.0, "O": 0.95, "Hf": 0.05, "Sr": 0.0, "Lu": 0.0}, "lowest_empty_state_shares": {"Si": 0.25, "O": 0.69, "Hf": 0.01, "Sr": 0.04, "Lu": 0.01}, "threshold_shift_V": -1.757, "largest_force_left_eV_per_angstrom": 0.093, "dopants": {"Lu": {"effective_coordination_number": 5.88, "oxygen_bond_angstrom": 2.276, "share_of_its_oxygens_on_Si": 0.61, "share_of_its_oxygens_on_Hf": 0.5}, "Sr": {"effective_coordination_number": 5.42, "oxygen_bond_angstrom": 2.506, "share_of_its_oxygens_on_Si": 1.0, "share_of_its_oxygens_on_Hf": 0.21}}, "Si_O_Si_bridges": 36, "oxygens_on_one_Si": 24, "O_O_bonds": 0}, "structure_from_the_learned_potentials": {"cell_angstrom": [10.5, 10.5, 30.0], "elements": "Si O O Si Si Si Si O O Si Si O Si O O O O O O Si O O Si O O O O Si O Si O Si O O O O O O Si O O O Si O Si O Si Si O Si O Si Si O O Si O O O O O O O Si O Si O O O O O O O O O O Hf O O O O O O Hf Hf O Hf Hf Hf Hf O Hf O O Hf Hf Hf O O O O O O Hf Hf O O O O O O O Hf O O Hf O O O O O Hf O Hf O O O O O O O Hf O Hf O Hf Hf O O O Hf O Hf Hf Sr Lu O O Sr O Lu O O O Lu Sr Sr O O O Lu O", "tags": "111001111100101010001101100110101000101010111000011100101001101101110101111211211211111112111211211121221121112122111221211122121221121121112211111111111111111111", "positions_angstrom": [[8.418, 8.7, 16.565], [4.082, 4.25, 10.727], [1.981, 10.164, 10.911], [3.596, 3.694, 6.605], [5.059, 10.08, 8.425], [7.937, 2.369, 13.843], [9.948, 6.553, 14.646], [7.061, 8.02, 17.105], [0.451, 1.673, 11.375], [1.854, 1.378, 17.246], [6.963, 6.134, 8.192], [6.933, 4.547, 8.483], [0.368, 0.081, 11.105], [4.485, 0.013, 5.214], [3.732, 5.671, 12.902], [4.47, 0.942, 7.729], [1.468, 2.913, 13.555], [0.477, 1.61, 7.872], [4.698, 9.013, 7.277], [1.615, 8.083, 7.064], [9.566, 5.025, 14.986], [10.298, 5.824, 9.362], [4.222, 6.594, 6.558], [0.309, 4.25, 11.492], [7.921, 3.377, 10.776], [10.227, 4.294, 7.214], [6.672, 10.283, 8.591], [3.352, 0.54, 10.762], [5.284, 8.43, 14.924], [5.058, 1.201, 6.211], [9.458, 2.86, 13.261], [3.952, 9.093, 5.813], [10.043, 10.436, 9.704], [4.401, 7.62, 5.277], [2.312, 8.982, 5.854], [0.42, 6.954, 6.991], [6.954, 3.632, 13.492], [8.428, 6.353, 7.49], [4.196, 3.106, 9.593], [5.656, 6.439, 7.3], [10.291, 9.686, 12.265], [4.059, 3.789, 8.152], [4.125, 9.521, 15.29], [3.159, 1.89, 9.873], [7.197, 3.25, 9.408], [4.502, 2.638, 5.761], [7.608, 0.792, 7.692], [0.862, 3.185, 7.689], [8.03, 2.126, 8.564], [6.071, 7.234, 11.062], [1.738, 1.534, 15.653], [0.93, 4.941, 10.152], [9.959, 5.845, 7.73], [2.048, 3.235, 6.589], [6.379, 6.129, 12.243], [10.395, 0.1, 8.126], [6.887, 6.879, 9.643], [1.39, 3.783, 9.116], [3.802, 5.15, 5.956], [4.394, 10.044, 9.898], [4.468, 3.492, 14.885], [8.996, 0.065, 7.263], [8.296, 2.264, 15.425], [3.626, 5.699, 11.301], [0.916, 9.347, 7.865], [0.365, 2.878, 12.407], [5.717, 2.519, 9.692], [6.52, 8.693, 11.517], [6.688, 1.162, 6.376], [2.084, 5.937, 10.733], [2.917, 7.122, 7.472], [4.469, 6.965, 10.707], [4.162, 5.232, 19.925], [6.761, 4.267, 20.147], [3.158, 7.865, 21.056], [6.835, 0.277, 24.786], [7.955, 5.774, 17.003], [8.667, 3.95, 17.597], [8.765, 6.054, 23.145], [9.469, 2.786, 19.858], [0.979, 6.991, 15.021], [10.029, 4.013, 22.404], [6.002, 5.475, 17.751], [7.576, 2.918, 19.021], [1.7, 6.229, 16.722], [1.521, 3.545, 20.039], [4.472, 1.3, 19.094], [5.978, 6.196, 19.823], [0.344, 2.41, 21.481], [5.363, 5.854, 23.655], [9.302, 7.528, 21.049], [5.643, 2.459, 21.942], [0.913, 0.798, 20.429], [3.676, 9.445, 23.613], [7.002, 10.161, 19.989], [10.444, 5.92, 21.943], [7.702, 7.632, 22.439], [8.051, 6.52, 18.867], [1.72, 7.247, 18.377], [8.171, 0.872, 18.315], [6.747, 4.855, 24.629], [8.872, 7.414, 15.592], [0.467, 7.554, 22.909], [5.595, 9.896, 23.595], [2.966, 8.628, 19.283], [6.711, 8.301, 20.651], [7.509, 2.72, 22.696], [6.239, 6.179, 21.891], [6.305, 1.665, 20.095], [9.539, 8.937, 17.721], [2.087, 2.517, 22.53], [1.78, 10.437, 17.977], [2.839, 0.588, 22.358], [6.161, 7.924, 23.765], [5.9, 2.56, 17.694], [10.012, 7.34, 19.083], [0.665, 8.889, 19.874], [6.48, 0.309, 21.978], [4.721, 4.14, 22.632], [8.948, 10.114, 20.335], [3.609, 6.585, 24.157], [3.082, 4.271, 21.221], [4.682, 7.617, 18.738], [10.271, 0.22, 18.898], [8.644, 9.311, 23.057], [9.988, 0.845, 22.501], [7.491, 0.974, 13.235], [9.0, 2.441, 24.735], [6.37, 5.859, 15.366], [1.936, 5.68, 22.123], [4.556, 1.331, 23.182], [0.114, 4.053, 18.635], [10.146, 6.039, 17.451], [8.277, 0.969, 23.616], [3.585, 10.438, 20.368], [10.296, 9.362, 21.802], [8.401, 4.096, 23.83], [3.606, 8.782, 16.681], [4.039, 2.487, 20.663], [5.674, 10.347, 18.383], [2.559, 7.712, 22.913], [1.554, 9.644, 22.662], [5.136, 7.334, 16.715], [5.481, 4.97, 13.871], [6.475, 0.624, 11.199], [6.785, 0.876, 16.554], [0.003, 5.575, 19.953], [4.793, 0.53, 15.517], [8.087, 9.016, 13.374], [4.062, 0.983, 12.124], [4.447, 3.992, 16.99], [9.72, 7.037, 13.146], [2.974, 9.815, 14.187], [8.162, 9.958, 15.652], [10.474, 3.027, 15.468], [8.531, 5.126, 12.132], [1.673, 8.201, 12.918], [3.647, 5.923, 16.362], [1.363, 4.246, 16.907], [3.192, 2.201, 17.755], [3.347, 1.62, 14.157], [0.355, 1.992, 17.689]]}, "structure_after_r2SCAN": {"cell_angstrom": [10.5, 10.5, 30.0], "elements": "Si O O Si Si Si Si O O Si Si O Si O O O O O O Si O O Si O O O O Si O Si O Si O O O O O O Si O O O Si O Si O Si Si O Si O Si Si O O Si O O O O O O O Si O Si O O O O O O O O O O Hf O O O O O O Hf Hf O Hf Hf Hf Hf O Hf O O Hf Hf Hf O O O O O O Hf Hf O O O O O O O Hf O O Hf O O O O O Hf O Hf O O O O O O O Hf O Hf O Hf Hf O O O Hf O Hf Hf Sr Lu O O Sr O Lu O O O Lu Sr Sr O O O Lu O", "tags": "111001111100101010001101100110101000101010111000011100101001101101110101111211211211111112111211211121221121112122111221211122121221121121112211111111111111111111", "positions_angstrom": [[8.547, 8.674, 16.521], [4.142, 4.271, 10.713], [1.997, 10.201, 10.884], [3.596, 3.694, 6.605], [5.059, 10.08, 8.425], [8.024, 2.362, 13.812], [10.109, 6.584, 14.583], [7.21, 7.956, 17.06], [0.481, 1.732, 11.283], [1.971, 1.358, 17.227], [6.963, 6.134, 8.192], [6.933, 4.547, 8.483], [0.39, 0.131, 11.092], [4.485, 0.013, 5.214], [3.788, 5.666, 12.892], [4.47, 0.942, 7.729], [1.552, 2.876, 13.501], [0.477, 1.61, 7.872], [4.698, 9.013, 7.277], [1.615, 8.083, 7.064], [9.789, 5.03, 14.856], [10.33, 5.842, 9.351], [4.222, 6.594, 6.558], [0.371, 4.291, 11.498], [8.004, 3.442, 10.754], [10.227, 4.294, 7.214], [6.672, 10.283, 8.591], [3.374, 0.562, 10.754], [5.399, 8.425, 14.896], [5.058, 1.201, 6.211], [9.528, 2.852, 13.215], [3.952, 9.093, 5.813], [10.053, 10.432, 9.703], [4.401, 7.62, 5.277], [2.312, 8.982, 5.854], [0.42, 6.954, 6.991], [7.02, 3.613, 13.469], [8.428, 6.353, 7.49], [4.24, 3.119, 9.596], [5.656, 6.439, 7.3], [10.338, 9.783, 12.293], [4.059, 3.789, 8.152], [4.26, 9.528, 15.288], [3.194, 1.912, 9.866], [7.234, 3.271, 9.42], [4.502, 2.638, 5.761], [7.608, 0.792, 7.692], [0.862, 3.185, 7.689], [8.03, 2.126, 8.564], [6.118, 7.236, 11.06], [1.85, 1.552, 15.635], [0.965, 4.963, 10.143], [9.959, 5.845, 7.73], [2.048, 3.235, 6.589], [6.446, 6.127, 12.218], [10.395, 0.1, 8.126], [6.903, 6.901, 9.62], [1.39, 3.783, 9.116], [3.802, 5.15, 5.956], [4.397, 10.045, 9.892], [4.552, 3.493, 14.903], [8.996, 0.065, 7.263], [8.398, 2.26, 15.386], [3.674, 5.716, 11.295], [0.916, 9.347, 7.865], [0.432, 2.893, 12.373], [5.758, 2.529, 9.703], [6.566, 8.7, 11.502], [6.688, 1.162, 6.376], [2.148, 5.942, 10.683], [2.917, 7.122, 7.472], [4.514, 6.988, 10.71], [4.307, 5.128, 19.83], [6.912, 4.244, 20.109], [3.327, 7.82, 21.016], [6.987, 0.246, 24.748], [8.082, 5.77, 16.996], [8.816, 3.939, 17.554], [8.917, 6.022, 23.108], [9.608, 2.78, 19.841], [1.117, 7.059, 14.99], [10.181, 3.982, 22.366], [6.129, 5.469, 17.708], [7.731, 2.9, 18.994], [1.809, 6.222, 16.68], [1.668, 3.52, 20.009], [4.629, 1.276, 19.066], [6.111, 6.163, 19.798], [0.489, 2.378, 21.461], [5.515, 5.822, 23.617], [9.453, 7.499, 21.014], [5.792, 2.438, 21.915], [1.048, 0.787, 20.372], [3.828, 9.414, 23.576], [7.153, 10.13, 19.97], [10.594, 5.889, 21.91], [7.854, 7.6, 22.402], [8.186, 6.48, 18.854], [1.871, 7.206, 18.338], [8.322, 0.869, 18.278], [6.899, 4.824, 24.591], [9.005, 7.412, 15.516], [0.619, 7.523, 22.872], [5.747, 9.865, 23.557], [3.104, 8.599, 19.26], [6.86, 8.277, 20.617], [7.661, 2.689, 22.658], [6.384, 6.148, 21.845], [6.456, 1.644, 20.062], [9.66, 8.91, 17.678], [2.239, 2.485, 22.492], [1.877, 10.403, 17.913], [2.991, 0.557, 22.32], [6.313, 7.893, 23.728], [6.025, 2.564, 17.674], [10.156, 7.323, 19.053], [0.82, 8.862, 19.835], [6.633, 0.278, 21.94], [4.873, 4.109, 22.594], [9.095, 10.072, 20.297], [3.761, 6.554, 24.12], [3.228, 4.232, 21.194], [4.819, 7.58, 18.712], [10.399, 0.203, 18.863], [8.796, 9.28, 23.019], [10.14, 0.814, 22.463], [7.573, 0.968, 13.198], [9.152, 2.409, 24.697], [6.502, 5.843, 15.306], [2.088, 5.648, 22.085], [4.708, 1.3, 23.144], [0.264, 4.027, 18.628], [10.26, 6.059, 17.382], [8.429, 0.938, 23.578], [3.726, 10.398, 20.311], [10.449, 9.326, 21.776], [8.554, 4.065, 23.793], [3.76, 8.812, 16.69], [4.17, 2.427, 20.65], [5.831, 10.328, 18.348], [2.711, 7.681, 22.875], [1.706, 9.612, 22.624], [5.256, 7.326, 16.702], [5.546, 4.953, 13.88], [6.486, 0.602, 11.217], [6.913, 0.88, 16.549], [0.16, 5.564, 19.905], [4.934, 0.534, 15.494], [8.158, 8.998, 13.369], [4.105, 0.992, 12.105], [4.533, 3.997, 17.043], [9.864, 7.077, 13.083], [3.099, 9.842, 14.199], [8.254, 9.937, 15.625], [10.577, 3.034, 15.472], [8.612, 5.136, 12.208], [1.748, 8.306, 12.93], [3.769, 5.926, 16.32], [1.498, 4.245, 16.883], [3.313, 2.16, 17.743], [3.448, 1.634, 14.177], [0.483, 1.988, 17.666]]}, "run_times": ["melt and quench of 2 cells with the learned potential PET-MAD, 64 runs (162 atoms): 1,963 to 6,374 s each on 4 vCPUs (AMD EPYC, Intel Xeon).", "r²SCAN relaxation, 128 runs (162 atoms): 132 to 959 s each on 16 vCPUs (AMD EPYC, Intel Xeon).", "HSE06 single point, 4 runs (162 atoms): 443 to 1,154 s each on 16 vCPUs (AMD EPYC, Intel Xeon)."]}